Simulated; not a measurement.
{"material": "amorphous In₆₁Zn₂₄W₁₅ oxide", "nominal_atomic_percent": {"In": 23.42, "O": 61.61, "W": 5.76, "Zn": 9.21}, "how_its_cells_were_made": "The learned potential PET-MAD-S 1.6 cooled 6 melts of about 102 atoms (starting temperature 3100 to 3400 K) at 68 to 220 K/ps, with its pressure corrected to DFT's, to 45% of their starting temperature, and then to 300 K in a few ps. VASP, in r²SCAN+rVV10 without spin, then relaxed each glass's atoms and volume at 0 K. Springs kept the hot anions from pairing. So fast a quench leaves more disorder than a real glass has, and the composition may really crystallise or unmix.", "cell": "Number 5 of 6. One cell's values scatter about the glass's.", "atoms_in_the_cell": {"In": 24, "O": 63, "W": 6, "Zn": 9}, "structure": {"method": "A learned potential's quench, last relaxed in r²SCAN+rVV10 by our DFT code.", "cubic_cell_side_angstrom": 10.96, "positions_angstrom": {"In": [[2.36, 4.22, 9.17], [4.81, 6.3, 8.15], [1.82, 8.93, 1.67], [4.9, 3.48, 0.47], [6.93, 4.98, 5.03], [4.47, 10.92, 2.04], [7.01, 3.09, 8.33], [9.08, 2.51, 5.52], [7.09, 9.2, 3.3], [1.45, 1.75, 6.81], [1.86, 1.12, 10.69], [9.99, 4.69, 7.66], [0.17, 6.66, 10.21], [1.42, 4.12, 1.54], [6.75, 10.88, 6.5], [4.32, 1.06, 8.48], [7.41, 5.93, 9.98], [9.68, 0.56, 8.79], [9.55, 3.16, 10.78], [10.11, 10.57, 5.58], [4.14, 9.16, 9.58], [7.19, 1.55, 3.05], [4.66, 2.05, 5.24], [6.7, 0.78, 0.03]], "O": [[5.38, 6.57, 3.83], [5.49, 2.28, 9.81], [5.03, 9.01, 2.89], [6.7, 4.65, 0.59], [8.66, 0.8, 6.82], [7.64, 3.24, 4.07], [2.37, 9.16, 3.71], [3.02, 5.26, 7.46], [4.29, 9.06, 5.31], [7.93, 9.89, 10.66], [4.98, 10.53, 10.94], [2.41, 10.85, 1.32], [6.12, 7.5, 9.42], [8.16, 4.04, 6.61], [1.74, 5.85, 0.46], [0.94, 2.23, 2.22], [5.06, 4.12, 5.17], [5.68, 10.35, 8.26], [6.16, 0.7, 4.66], [8.68, 2.29, 1.57], [10.91, 1.71, 10.14], [0.24, 0.05, 7.46], [5.77, 1.87, 7.1], [10.35, 9.75, 9.86], [3.01, 6.73, 5.19], [5.47, 1.9, 1.7], [1.8, 9.12, 6.4], [0.1, 8.14, 0.91], [10.23, 4.65, 1.25], [8.64, 4.28, 9.33], [3.0, 8.07, 0.06], [7.36, 6.89, 5.8], [1.13, 0.33, 4.96], [0.46, 5.77, 6.16], [1.81, 4.8, 3.6], [3.74, 7.99, 7.95], [3.86, 4.87, 1.74], [10.69, 2.88, 6.84], [7.79, 9.44, 5.22], [3.44, 0.43, 6.49], [10.07, 10.58, 1.48], [8.11, 1.63, 9.64], [2.6, 2.29, 8.45], [5.32, 7.04, 0.96], [0.37, 4.75, 9.28], [6.94, 10.79, 2.0], [0.96, 7.67, 8.64], [8.18, 9.22, 7.74], [8.52, 8.41, 1.99], [4.0, 5.44, 10.05], [7.95, 5.74, 3.11], [9.38, 0.95, 4.11], [2.59, 2.82, 5.34], [2.99, 7.2, 2.45], [3.57, 0.65, 3.86], [9.08, 7.09, 10.77], [2.69, 3.06, 0.09], [9.23, 6.7, 7.74], [2.63, 10.66, 9.27], [6.29, 5.01, 8.36], [10.7, 6.78, 3.43], [10.13, 8.45, 5.72], [10.14, 4.1, 4.21]], "W": [[8.63, 7.92, 6.57], [3.68, 6.39, 0.67], [9.47, 9.24, 0.51], [2.73, 10.14, 5.31], [0.34, 5.43, 4.4], [3.99, 7.68, 3.96]], "Zn": [[6.93, 9.15, 9.22], [3.26, 4.69, 5.58], [9.37, 6.59, 1.9], [1.98, 1.76, 3.72], [6.38, 5.89, 2.07], [8.77, 4.04, 2.56], [10.23, 1.33, 2.39], [1.09, 9.54, 8.52], [2.08, 7.11, 7.17]]}}, "density": {"method": "The volume that VASP's r²SCAN+rVV10 gave after the learned potential's quench.", "known_error": "It was 4% from the measured density (root mean square) in 45 oxide glasses and dense films.", "g_per_cm3": 6.88}, "thermal_conductivity": {"method": "Calculated by the harmonic theory of Allen and Feldman, in r²SCAN+rVV10 without spin, by our plane-wave PAW DFT code. That relaxed the cell's atoms again at its volume, to 0.003 eV/Å, and found its force constants by perturbation theory, at 500 eV and Γ. They were interpolated to 4×4×4 wavevectors, with the long-ranged forces of the Born charges. A mode's diffusivity sums its couplings to the others by the heat flux, and we gave that sum's delta function a Gaussian's standard deviation of 0.92 meV, which is four spacings of the lower half of the modes. The modes have Bose–Einstein statistics, and the structure is frozen at every temperature. Anharmonicity, the long free paths of sound waves, any electrons' heat and a film's interfaces are left out.", "known_error": "It usually reads low, and it failed its check on films. For about 55 bulk oxide glasses at room temperature, it gave a median 0.8 of the measured value, and 0.65 to 1.1 for eight in ten. About a quarter of those were measured as diffusivities, which we multiplied by our own heat capacities. For 19 oxide and nitride films the median was 0.8 too, but that range was 0.5 to 1.6, and it predicted the changes between one laboratory's films no better than assuming none. In–Zn and In–Ga–Zn oxides read 0.45 to 0.75, and no oxide of Hf or Zr could be checked. Other temperatures are nearly unchecked, and the cold values can be much lower still, as Si₃N₄'s was at 100 K.", "at_300_k_w_per_m_k": 0.734, "along_x_y_and_z_at_300_k_w_per_m_k": [0.671, 0.787, 0.746], "by_temperature_w_per_m_k": {"100 K": 0.425, "150 K": 0.551, "200 K": 0.636, "250 K": 0.694, "300 K": 0.734, "400 K": 0.783, "500 K": 0.809, "600 K": 0.825}}, "dielectric_response": {"method": "Perturbation theory in r²SCAN+rVV10 by our DFT code, on a shifted 2×2×2 mesh, with the ions' part from the harmonic modes at Γ. One soft mode can dominate that part in a cell.", "known_error": "These weren't themselves checked against measurements. In 356 oxide cells both constants were a median 2% above those of a method in VASP, whose static constant erred by about 25% against measured oxides. That one was 1.6 to 1.8 times too high for five of nine films with much La or Zr, and only 0.4 to 0.6 of the four highest measured constants, those of Nb₂O₅, SrTa₂O₆, LaLuO₃ and a bismuth borate.", "electronic_dielectric_constant": 4.49, "static_dielectric_constant": 18.6, "mean_born_charges_e": {"In": 3.35, "O": -2.16, "W": 5.83, "Zn": 2.26}}, "notes_on_the_results": {"remarks": ["1 of the 6 melts showed Bragg peaks at first, and ended amorphous only when cooled again, faster."]}, "run_times": ["r²SCAN+rVV10 relaxation, perturbation theory with a field and Allen–Feldman sums in our DFT code (102 atoms): 629 s on 16 vCPUs (AMD EPYC)."]}